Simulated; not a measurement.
{"formula": "K3InBi2", "space_group": "Ibam", "property": "electric field gradients and quadrupole couplings", "method": {"name": "r²SCAN+rVV10", "program": "dft", "known_error": "In our tests on 74 crystals, 83 quadrupole couplings of various elements lay typically 10% from the measured ones, and within 25% four times in five, though small ones can be far off."}, "notes": ["The gradients are for atoms at rest. Vzz is the tensor's principal value of largest size. A coupling is the size of eQVzz/h, for the isotope's tabulated quadrupole moment Q (Stone, IAEA, INDC(NDS)-0833, 2021, and for Bi arXiv:2503.19488). A site's number counts its element's sites in the structure's order. The gradients are calculated with harder PAW data than usual, which can change the gradients at elements other than Bi by about a tenth.", "Spin–orbit coupling is left out, which can move the gradients at and beside In and Bi. In our tests it moved some heavy elements' by next to nothing, and Bi's in Bi₂Se₃ by over half.", "The remaining notes are on the crystal's structure and ground state.", "The ground state's two gaps alone don't show whether spin–orbit coupling has inverted the bands.", "Without spin–orbit coupling, the gap in r²SCAN+rVV10 of a compound of Pb, Bi or Po can be far wider than the real one, as it is in PbTe and Bi₂Te₃.", "With spin–orbit coupling a gap in r²SCAN+rVV10 is usually too narrow, unless the bands are inverted, so it needn't be nearer the real one than the gap without."], "caution": "Some of these results are doubtful; see the notes after them.", "structure": {"cell": {"a": 8.377, "b": 15.568, "c": 7.525}, "sites": [["K", "4a", 0, 0, 0.25], ["K", "8j", 0.2019, 0.3268, 0], ["In", "4b", 0.5, 0, 0.25], ["Bi", "8j", 0.2005, 0.6036, 0]], "relaxed_in": "r²SCAN+rVV10", "starting_structure": "a calculated one from the Open Quantum Materials Database"}, "values": {"sites": {"K1": {"Vzz_1e21_V_per_m2": -1.79, "asymmetry": 0.89, "isotope": "39K", "quadrupole_coupling_size_MHz": 2.6, "highest_NQR_line_MHz": 1.46}, "K2": {"Vzz_1e21_V_per_m2": -1.83, "asymmetry": 0.45, "isotope": "39K", "quadrupole_coupling_size_MHz": 2.66, "highest_NQR_line_MHz": 1.37}, "In": {"Vzz_1e21_V_per_m2": 1.89, "asymmetry": 0.19, "isotope": "115In", "quadrupole_coupling_size_MHz": 35.3, "highest_NQR_line_MHz": 5.87}, "Bi": {"Vzz_1e21_V_per_m2": -58.8, "asymmetry": 0.09, "Vzz_axis": "at 88° to its shortest bond (to In)", "isotope": "209Bi", "quadrupole_coupling_size_MHz": 600, "highest_NQR_line_MHz": 100}}}, "ground_state": {"method": "r²SCAN+rVV10", "program": "dft", "energy_above_hull_meV_per_atom": 8, "magnetic_order": "none"}, "notes_on_the_results": {"notes": ["Among the atoms of Bi, Vzz lies along 2 different directions.", "By Löwdin's projections, Bi's p orbital along the axis of Vzz holds 1.65 electrons, and the two across it 1.25 each on average. These counts move charge from anions to cations, so they compare only between sites with like neighbours, and to about 0.03 electron. In our tests such counts followed large changes of a gradient, but not always those of about 10%.", "Where the asymmetry is near 1, Vzz's sign and axis say little."]}, "run_times": {"this_property": ["r²SCAN+rVV10 single point with electric field gradients (12 atoms, 75 k-points, 800 eV cutoff): 72 s on 4 vCPUs (AMD EPYC).", "r²SCAN+rVV10 single point (12 atoms, 75 k-points): 37 s on 4 vCPUs (AMD EPYC).", "Together these used 7.3 vCPU-minutes."]}}